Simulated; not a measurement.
{"formula": "Ba2SnO4", "space_group": "I4/mmm", "property": "Mössbauer parameters", "of": {"nucleus": "119Sn"}, "method": {"name": "r²SCAN", "program": "dft", "known_error": "In our tests its isomer shifts missed 27 measured ones by 0.12 mm/s on average, and its splittings were typically a quarter off, and too large for tin(II)."}, "notes": ["The parameters are for atoms at rest. The splitting has the sign of eQVzz, for the excited nucleus's tabulated quadrupole moment Q of −132 mb (Stone, IAEA, INDC(NDS)-0833, 2021).", "The isomer shift is against CaSnO₃ or SnO₂, from the density at the nucleus by a straight line that is fitted to measured shifts. How well it ranks similar crystals hasn't been tested.", "Spin–orbit coupling is left out, which can move the gradients at and beside Sn. In our tests it moved some heavy elements' by next to nothing, and Bi's in Bi₂Se₃ by over half.", "The remaining notes are on the crystal's structure and ground state.", "The gap in r²SCAN is typically 20 to 30% too narrow, by our tests."], "values": {"sites": {"Sn": {"isomer_shift_mm_per_s": 0.2, "quadrupole_splitting_mm_per_s": 0.81, "Vzz_1e21_V_per_m2": -9.76, "asymmetry": 0, "Vzz_axis": "along c (towards a neighbouring O)"}}}, "structure": {"cell": {"a": 4.159, "c": 13.311}, "sites": [["Ba", "4e", 0, 0, 0.3538], ["Sn", "2a", 0, 0, 0], ["O", "4c", 0, 0.5, 0], ["O", "4e", 0, 0, 0.1552]], "relaxed_in": "r²SCAN", "starting_structure": "a measured one from the Crystallography Open Database"}, "ground_state": {"method": "r²SCAN", "program": "dft", "energy_above_hull_meV_per_atom": 0, "magnetic_order": "none"}, "notes_on_the_results": {"notes": ["By Löwdin's projections, Sn's valence shell holds 0.78 s and 1.52 p electrons, of which the p orbital along the axis of Vzz holds 0.52 electrons, and the two across it 0.50 each on average. These counts move charge from anions to cations, so they compare only between sites with like neighbours, and to about 0.03 electron. So small an imbalance says little about the gradient. In a few test crystals an s electron was worth about +3.6 mm/s of shift, and a p electron −0.4."]}, "run_times": {"this_property": ["r²SCAN single point with electric field gradients (7 atoms, 400 k-points): 9 s on 4 vCPUs (Intel Xeon).", "r²SCAN single point (7 atoms, 400 k-points): 8 s on 4 vCPUs (Intel Xeon).", "Together these used 68 vCPU-seconds."]}}